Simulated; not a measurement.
{"formula": "BaGa4", "space_group": "I4/mmm", "property": "Raman spectrum", "method": {"name": "harmonic modes at Γ, from force constants by perturbation theory in r²SCAN", "program": "The DFT code, with our own scripts for the modes and their symmetries", "known_error": "In our tests on 8 metals, half of 23 measured Raman lines were met within 2.1%, but three were 13 to 15% off."}, "notes": ["The lines' areas aren't calculated.", "The k-points can move a metal's low modes far: in our tests a denser mesh raised one by half in one metal, and made a large imaginary one real in another."], "caution": "Some of these results are doubtful; see the notes after them.", "values": {"lines_allowed_by_symmetry": 4, "strongest_line_cm-1": null, "strongest_line_percent_of_area": null, "strongest_line_efficiency_1e-9_per_cm_per_sr": null, "total_efficiency_1e-9_per_cm_per_sr": null, "lines": [{"frequency_cm-1": 64, "symmetry": "Eg", "kinetic_energy_and_motion": "Ga 100%"}, {"frequency_cm-1": 130, "symmetry": "B1g", "kinetic_energy_and_motion": "Ga 100%"}, {"frequency_cm-1": 175, "symmetry": "Eg", "kinetic_energy_and_motion": "Ga 100%"}, {"frequency_cm-1": 193, "symmetry": "A1g", "kinetic_energy_and_motion": "Ga 100%"}], "optical_modes_by_where_symmetry_allows_them": {"Raman": "A1g + B1g + 2Eg", "infrared": "2A2u + 2Eu"}}, "structure": {"cell": {"a": 4.574, "c": 10.685}, "sites": [["Ba", "2a", 0, 0, 0], ["Ga", "4d", 0, 0.5, 0.25], ["Ga", "4e", 0, 0, 0.378]], "relaxed_in": "r²SCAN", "starting_structure": "a measured one from the Crystallography Open Database"}, "ground_state": {"method": "r²SCAN", "program": "dft", "energy_above_hull_meV_per_atom": 0, "magnetic_order": "none"}, "notes_on_the_results": {"notes": ["In r²SCAN the crystal has no gap, so any laser would be in resonance.", "A separate calculation of its harmonic spectrum, by frozen waves, found no imaginary mode at its own wavevectors."]}, "run_times": {"this_property": ["r²SCAN DFPT Γ-point phonons with their ground state (5 atoms, 864 k-points): 88 s on 16 vCPUs (AMD EPYC)."]}}